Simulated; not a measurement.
{"formula": "Ir", "space_group": "Fm-3m", "property": "sound speeds, the Debye temperature, and rough estimates of the thermal conductivity", "method": {"name": "Christoffel's equation for sound, starting from the crystal as relaxed in vdW-DF2", "program": "VASP 6.6.1", "run_in": "vdW-DF2", "by_quantity": ["Debye temperature, longitudinal speed of sound, transverse speed of sound: vdW-DF2, from the elastic constants"], "in_general": "The elastic constants, from strained cells in the ground state's own method, give the speeds and the Debye temperature. Cahill's model gives the conductivity of a glass, and Slack's formula a rough one for the crystal, with no scattering calculated and the anharmonicity guessed from Poisson's ratio. In our test on 51 measured crystals, with r²SCAN's elastic constants, Slack's was typically off by a factor of 2.6, either way. The ground state's own program gives the stresses. Our own scripts fit the elastic constants to them, and apply the published formulas."}, "structure": {"cell": {"a": 3.983}, "sites": [["Ir", "4a", 0, 0, 0]], "relaxed_in": "vdW-DF2", "starting_structure": "a measured one from the Crystallography Open Database"}, "values": {"longitudinal_sound_speed_of_a_polycrystal_in_km/s": 4.89, "shear_sound_speed_of_a_polycrystal_in_km/s": 2.86, "Debye_mean_of_the_sound_speeds_in_km/s": 3.16, "highest_sound_speed_in_any_direction_in_km/s": 5.04, "lowest_sound_speed_in_any_direction_in_km/s": 2.59, "acoustic_impedance_of_a_polycrystal_in_MRayl": 98.8, "Debye_temperature_from_the_elastic_constants_in_K": 375, "least_lattice_thermal_conductivity_at_300_K_by_Cahill's_model_in_W/(m_K)": 0.85, "lattice_thermal_conductivity_at_300_K_by_Slack's_formula_in_W/(m_K)": null}, "notes_on_the_results": {"notes": ["Sound, from the elastic constants by VASP's vdW-DF2: in a polycrystal 4.89 km/s lengthwise and 2.86 in shear, from a bulk modulus of 263 GPa, a shear modulus of 165 GPa and a density of 20.20 g/cm³. Its acoustic impedance is 98.8 MRayl.", "The three waves' speeds in km/s are 4.68, 3.05 and 3.05 along a. Over all directions they range from 2.59 to 5.04.", "Debye temperature: 375 K, from a mean speed of 3.16 km/s, which is over the single crystal's directions and weights the slowest waves most.", "Cahill's model gives 0.85 W/(m K) at 300 K for the conductivity that its lattice would have as a glass, which is roughly the least that it could have.", "In vdW-DF2 it is a metal, whose electrons carry and scatter heat, so Slack's estimate is left out."]}, "run_times": {"this_calculation": ["The learned potential PET-OMat, finite-difference Hessian to precondition DFT's relaxation, 2 runs (1 atom): 1 s each on 4 vCPUs (AMD EPYC).", "VASP, vdW-DF2 relaxation in a fixed cell for the elastic constants, 2 runs (1 atom, 29×29×29 k-mesh, 1 step): 88 to 96 s each on 16 vCPUs.", "Together these used 49 vCPU-minutes."]}}